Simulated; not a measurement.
{"film": "amorphous In–Ga–Zn oxide (In:Ga:Zn = 3:2:1)", "defect": "one H in an oxygen vacancy", "series": "Single H atoms in oxygen vacancies in amorphous In–Ga–Zn oxide (In:Ga:Zn = 3:2:1), from site to site", "method": "Plane-wave PAW DFT in our DFT code, at the one k-point (¼, ¼, ¼) and at the film's own fixed lattice. r²SCAN found the structures, with the middle of a smooth cutoff at 330 eV in the searches and then at 540 eV. HSE06, DD-PBE0 and HISS are single points at those structures, at 510 eV. DD-PBE0 has 1/ε∞ = 0.267 of exact exchange, by the film's calculated ε∞, and HISS is a double range-separated hybrid. An even number of electrons was relaxed without spin, and then tested for a lower magnetic state in r²SCAN, but in the hybrids only at saddles with a narrow gap. \"HSE06, relaxed\" is no single point, but has each structure converged again in HSE06. At each charge DFT relaxed starting structures about the site, and for a full shell that stayed there a learned potential proposed more. The lowest form at the site was taken, which needn't be the lowest in the cell. Where hops were searched, it then settled, step by step, into any lower minimum that it reaches with its electrons kept, either over less than 0.2 eV or, if that minimum is no hop away, by a way no higher than its lowest hop. Values are for the settled form unless they say otherwise. Only forms with the H on metal were searched, and a hydroxyl beside trapped electrons may lie lower. Further electrons count as the defect's if a metal within 4.2 Å of the H has a good share of them, so their trap may be a new bond beside it. Some starts at −1 moved metals or an O by 1 to 3 Å to make room for one, and how fast such a form arises is unknown. The learned potential followed up only the first round of those starts, and only where that gave a new or lower form. A formation energy has the Fermi level at the conduction edge, counts O from ½O₂ and H from ½H₂ at rest, and has Kumagai and Oba's correction for a charge's images. A level (q/q′) is the Fermi level at which those charges tie. Levels are counted from the same method's conduction edge in the perfect cell, with its atoms at rest, so a negative one is in the gap and a positive one in the band. That edge is at Γ, from a 2×2×2 mesh. Electrons that spread over more than a quarter of the atoms are the band's, and give no value. Atoms' shares and charges, lengths and harmonic wavenumbers are r²SCAN's. A free energy adds the ideal gas and three modes for each atom that comes or goes, and no other change in the film's vibrations or edges. To see whether the glass itself had relaxed, each full shell's form was undone, with any missing O put back in the best of up to 25 holes. A form one hop away wasn't, and may include such a gain. It's the end of one of the lowest few hops, and others may end lower. In, Ga and Zn count as bonded to O within 2.65, 2.35 and 2.5 Å, and to H within 2.45, 2.2 and 2.25. A bond to O is broken or made if it passes that by 0.15 Å on both sides. Coordinates are in Å from the O, the vacant site, the H or the middle of two H.", "film's_making": "The film is modelled by 8 cubic, periodic and stoichiometric cells of 174 atoms, with no surface and no hydrogen of their own. A learned potential cooled each from a melt, at 10 K/ps from 1,900 to 700 K, at no pressure. r²SCAN relaxed the cells to zero pressure, though a cube keeps a shear stress of about 1 GPa, and aged them: it put a vacancy (neutral, and +2) or a proton at each O, or a hydride beside each metal atom, relaxed, undid that and relaxed again, and kept any form that was over 0.04 eV lower with no O–O or metal–metal bond. A wider search can still find lower ones. A sputtered or ALD film isn't made so, and its structure may differ.", "known_errors": "At 34 sites r²SCAN's search was repeated with twice the effort and another seed. Of their 60 forms, 49 kept their energy within 0.05 eV. Seven came out lower, by up to 0.4 eV (about 30% of r²SCAN's gap), and four higher, by up to 0.75. Forms in five compositions were relaxed again in cells eight times as large, in r²SCAN at the lower cutoff and with no new search. Some bare vacancies then gave their electrons to the band, and fell by 0.4 to 1.5 eV (30% of r²SCAN's gap or more), so the small cell can hold forms that a film wouldn't. They were all three neutral ones whose filled level lay within 0.3 eV of the conduction edge, three of 13 from there to 0.7, and seven of nine at +1 within 0.6, but none of 13 deeper forms. With electrons kept at the defect, 39 levels moved by 0.05 eV (root mean square; 4% of that gap), and 81 formation energies by 0.06, but 20 others, in which more than five atoms move over 0.5 Å, by 0.18 (15%). At the same structures, 16 r²SCAN levels differed in VASP by 0.04 eV, and 40 formation energies by 0.07 (root mean squares; 3 and 5% of the gap). From each method's conduction edge, 29 levels lay on average 0.57 eV higher in r²SCAN than in the RPA with G₀W₀'s edge, and 0.40 higher in HSE06 (19 and 14% of G₀W₀'s gap). DD-PBE0's and HISS's differed from the RPA's by 2 and 5% of it (root mean squares), though their gaps are 17% wider. Those tests were made before starts that rearrange the film were added at −1. With about twice the starts, that form's energy then stayed within 0.05 eV at 11 of 16 sites, fell at two, by up to 0.7 eV (about half of r²SCAN's gap), and rose at three, by up to 0.5. In cells eight times as large, 20 forms with two electrons trapped beside one H were relaxed again too. Five of the nine whose filled level lay over r²SCAN's conduction edge or within 0.3 eV of it gave them to the band, but none of 11 deeper ones. With their electrons kept, their levels moved by 0.05 eV (root mean square; 3% of r²SCAN's gap). ", "lab_check": "We found no measured thermodynamic level or formation energy of this defect in an amorphous film, so those and their trends with composition are unchecked. In crystalline ZnO, r²SCAN makes H on an O site a shallow donor, as is observed. Five of hydrogen's harmonic wavenumbers in crystalline ZnO and In₂O₃ were 5.3% from measured ones in r²SCAN (root mean square, with the stretches' anharmonicity taken out), which just misses our bar of 5%. This defect's two were 8% low and 5% high. HSE06's gap of amorphous InGaZnO₄ is 21% under measured ones, and DD-PBE0's and HISS's are 8 to 9% over.", "cell": {"atoms": "In36 Ga24 Zn12 O102", "side_Å": 13.07, "film's_density_g/cm³": 6.15}, "site": "cell 7, site 76 (In3), an O that was chosen at random, apart from its cell's others", "that_O_in_the_perfect_film": {"its_metals_(and_how_many_O_each_has)": "In at 2.08 Å (6 O), In at 2.13 Å (5 O), In at 2.27 Å (6 O)", "Bader_charge_e": -1.27, "electron's_potential_energy_over_the_mean_at_O_eV": 0.18, "atoms_within_3.5_Å_xyz": "O 0.00 0.00 0.00; In -1.28 -0.15 -1.63; In 1.74 -1.22 -0.03; In -0.33 2.24 0.10; O -2.32 1.67 -0.47; O 2.20 -0.44 1.87; O -0.38 1.99 -2.20; O 1.71 2.52 0.18; In -1.83 0.48 2.46; O -0.86 -3.11 0.26; O -2.72 -1.62 -1.06; O -0.95 2.38 2.24; O 2.33 -1.51 -2.00"}, "cell's_gap_eV": {"r²SCAN": 1.29, "HSE06": 2.39, "DD-PBE0": 3.25, "HISS": 3.32, "HSE06, relaxed": 2.43}, "calculated_static_permittivity_in_the_correction": 14.0, "charges": [{"charge": "+1", "starting_structures": "28", "hydrogen_is": "H on metal", "hydrogen": [{"nearest_O_Å": 2.773, "its_metals": "In at 1.80 Å (5 O), In at 2.36 Å (5 O)", "Bader_charge_e": -0.42}], "from_the_chosen_site_Å": 0.26, "film's_change": {"furthest_move": "In by 1.14 Å", "move_over_0.5_Å": "1 In", "bonds_made": "2 In–O"}, "atoms_within_3.5_Å_xyz": "H 0.00 0.00 0.00; In -1.06 -0.21 -1.44; In -0.27 2.33 0.26; O -2.19 1.67 -0.28; O -0.24 1.97 -2.01; O 2.22 -0.54 1.85; O 1.78 2.37 0.27; O -2.52 -1.68 -0.87; In -1.73 0.44 2.70; O -0.71 -3.22 0.46; O -0.51 -1.77 -2.81; O -0.81 2.30 2.39; In 2.98 -1.72 0.32", "H's_wavenumbers_cm⁻¹": [1494, 670, 534], "formation_energy_eV": {"r²SCAN": 2.82, "HSE06": 2.75, "DD-PBE0": 3.12, "HISS": 3.27, "HSE06, relaxed": 2.81}, "of_which_the_images'_correction_in_r²SCAN_eV": 0.09, "to_add_for_a_free_energy_eV": {"for its O, against 0.2 bar of O₂": {"100 °C": -0.37}, "for its H, against 0.05 bar of H₂": {"100 °C": 0.28, "250 °C": 0.4}, "note": "Those two gases can't be in equilibrium together. In H₂, water sets a far lower potential for O, which wasn't calculated."}}, {"charge": "0", "starting_structures": "8, of which 3 gave electrons to the conduction band", "hydrogen_is": "H on metal", "hydrogen": [{"nearest_O_Å": 2.532, "its_metals": "In at 2.02 Å (5 O), In at 2.16 Å (5 O), In at 2.32 Å (4 O)", "Bader_charge_e": -0.49}], "trapped_electrons": {"of_the_highest_filled_level": "In with 4 O has 21% (and gains 0.33 e), In with 4 O has 13% (and gains 0.27 e)", "closest_of_those_metals": "In–In at 3.54 Å, against 3.59 in the perfect film"}, "from_the_chosen_site_Å": 1.01, "film's_change": {"furthest_move": "O by 0.36 Å", "bonds_made": "1 In–O"}, "trapped_electrons'_Kohn–Sham_level_eV": {"r²SCAN": 0.0, "HSE06": -0.45, "DD-PBE0": -1.22, "HISS": -0.94, "HSE06, relaxed": -0.52}, "formation_energy_eV": {"r²SCAN": 4.12, "HSE06": 3.98, "DD-PBE0": 4.01, "HISS": 4.31, "HSE06, relaxed": 3.99}}, {"charge": "−1", "starting_structures": "67, of which 36 gave electrons to the conduction band, 3 trapped their charge elsewhere in the film and 4 went to another place or bonding", "hydrogen_is": "H on metal", "hydrogen": [{"nearest_O_Å": 2.585, "its_metals": "In at 1.87 Å (5 O), In at 2.01 Å (5 O)", "Bader_charge_e": -0.49}], "trapped_electrons": {"of_the_highest_filled_level": "In with 3 O has 19% (and gains 0.61 e), In with 4 O has 15% (and gains 0.50 e)", "closest_of_those_metals": "In–In at 2.88 Å, against 3.59 in the perfect film"}, "from_the_chosen_site_Å": 1.2, "film's_change": {"furthest_move": "In by 0.58 Å", "move_over_0.5_Å": "1 In", "bonds_broken": "2 In–O", "bonds_made": "1 In–O"}, "atoms_within_3.5_Å_xyz": "H 0.00 0.00 0.00; In -1.04 0.06 1.56; In 0.29 1.90 -0.59; O -1.67 1.54 -1.22; In -0.23 -0.76 -2.53; O -0.32 2.11 1.62; O 0.64 -0.24 2.78; O 2.62 -0.92 0.71; In 2.05 -1.86 -1.17; O -1.98 -1.81 1.50; O 2.35 2.01 -0.66; O 0.39 1.48 -2.91; Ga 1.88 -1.50 2.28; O -1.83 -2.09 -1.87; O -3.06 0.69 1.19", "H's_wavenumbers_cm⁻¹": [1313, 1024, 653], "trapped_electrons'_Kohn–Sham_level_eV": {"r²SCAN": -0.36, "HSE06": -0.96, "DD-PBE0": -1.74, "HISS": -1.51, "HSE06, relaxed": -1.05}, "formation_energy_eV": {"r²SCAN": 4.15, "HSE06": 3.69, "DD-PBE0": 3.34, "HISS": 3.61, "HSE06, relaxed": 3.65}, "of_which_the_images'_correction_in_r²SCAN_eV": 0.09, "to_add_for_a_free_energy_eV": {"for its O, against 0.2 bar of O₂": {"100 °C": -0.37}, "for its H, against 0.05 bar of H₂": {"100 °C": 0.3}, "note": "Those two gases can't be in equilibrium together. In H₂, water sets a far lower potential for O, which wasn't calculated."}}], "level_(+1/−1)_from_the_conduction_edge_eV": {"r²SCAN": 0.66, "HSE06": 0.47, "DD-PBE0": 0.11, "HISS": 0.17, "HSE06, relaxed": 0.42}, "stable_charge_at_the_conduction_edge,_before_any_hop": {"r²SCAN": "+1", "HSE06": "+1", "DD-PBE0": "+1", "HISS": "+1", "HSE06, relaxed": "+1"}, "those_methods_agree_on_it": true, "formation_energy_of_this_site's_vacancy_with_no_H,_before_any_settling_elsewhere,_by_charge_eV": {"+2": {"r²SCAN": 3.4, "HSE06": 3.46, "DD-PBE0": 4.21, "HISS": 4.39, "HSE06, relaxed": 3.53}, "0": {"r²SCAN": 3.17, "HSE06": 2.88, "DD-PBE0": 2.92, "HISS": 3.24, "HSE06, relaxed": 2.89}}, "energy_of_filling_it_from_H₂,_for_each_H,_with_electrons_at_the_conduction_edge_eV": {"from charge 0 to +1": {"r²SCAN": -0.35, "HSE06": -0.12, "DD-PBE0": 0.2, "HISS": 0.02, "HSE06, relaxed": -0.08}, "from charge +2 to +1": {"r²SCAN": -0.58, "HSE06": -0.71, "DD-PBE0": -1.1, "HISS": -1.13, "HSE06, relaxed": -0.72}}, "repeats": [{"method": "Exact exchange with RPA correlation in our DFT code, on r²SCAN's orbitals, with a screening cutoff of 200 eV and at the same k-point and structures. The program warns of so coarse a mesh, but in one InGaZnO₄ cell a 2×2×2 one moved a level and two barriers by under 0.01 eV (about 1% of a barrier). The gap and the edge are G₀W₀'s, on r²SCAN, with a 2×2×2 mesh and a screening cutoff of 100 eV, and the images' correction is r²SCAN's.", "cell's_gap_eV": 2.75, "level_(+1/−1)_from_the_conduction_edge_eV": 0.14}], "notes": ["At charge 0, in r²SCAN, HSE06 and relaxed HSE06, the highest filled level lies over the conduction edge or within 0.6 eV of it, so in a larger cell the band may take its electrons."], "note_on_the_runs": "A run of rough relaxations has up to four, with the time of all and the steps of the longest.", "run_times": ["rough r²SCAN relaxations of a search, in our DFT code, 43 runs (174 atoms): 107 to 2,632 s each on 4 vCPUs (AMD EPYC, Intel Xeon).", "relaxations with a learned potential, and not DFT, 2 runs (174 atoms): 7 to 8 s each on one shared H100.", "r²SCAN relaxation and single point, in our DFT code, 3 runs (174 atoms): 209 to 1,321 s each on 8 vCPUs (AMD EPYC, Intel Xeon).", "single points in HSE06, DD-PBE0, HISS, with the search for lower states, in our DFT code, 3 runs (174 atoms): 44 to 156 s each on one H100.", "HSE06 relaxation and single point, in our DFT code, 3 runs (174 atoms): 26 to 61 s each on one H100.", "r²SCAN force constants by finite differences, in our DFT code, 3 runs (174 atoms): 223 to 404 s each on 8 vCPUs (AMD EPYC, Intel Xeon).", "the molecule O₂ in each method, in our DFT code (2 atoms): 291 s on 8 vCPUs (AMD EPYC).", "the molecule H₂ in each method, in our DFT code (2 atoms): 179 s on 8 vCPUs (AMD EPYC).", "single point with r²SCAN, then GW, in our DFT code (174 atoms): 49 s on one H100.", "single point with r²SCAN, then the RPA, in our DFT code, 2 runs (174 atoms): 103 to 109 s each on one H100.", "rough r²SCAN relaxations of a search, in our DFT code (174 atoms): 15 s on one H200.", "r²SCAN relaxation and single point, in our DFT code (174 atoms): 17 s on one H200.", "single points in HSE06, DD-PBE0, HISS, with the search for lower states, in our DFT code (174 atoms): 40 s on one H200.", "HSE06 relaxation and single point, in our DFT code (174 atoms): 29 s on one H200.", "single points in r²SCAN, HSE06, DD-PBE0, HISS, with the search for lower states, in our DFT code (174 atoms): 172 s on one H200.", "single points in HSE06, with the search for lower states, in our DFT code (174 atoms): 41 s on one H200."]}